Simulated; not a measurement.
{"formula": "Ti6CN3", "space_group": "P2_1/m", "property": "optical response and colour of a metal", "method": {"name": "r²SCAN", "program": "dft", "known_error": "In our tests on 21 metals, its reflectance near 633 nm missed the measured one by 4 percentage points in the median, but by 19 to 28 in copper, TiN and AuAl₂, and in an earlier test by 38 in VN."}, "notes": ["The spectrum is that of independent particles, without local fields or spin–orbit coupling. The free electrons' damping isn't calculated, but taken as 0.1 eV. The transitions between bands are smeared by 0.1 eV, and their lifetimes, which would smooth peaks and dips, are left out.", "A reflectance is a flat surface's at normal incidence, and the colour is that of its mirror reflection in daylight. They and ε are means over polarisations. The film is free-standing and has that mean ε, and the sunlight is AM1.5G. The sphere is far smaller than the wavelength, and a value for a range is a mean over photon energy.", "The lowest plasmon is taken as the first energy at which ε₁ rises through zero with an ε₂ under 2, or under 5 if that zero is sharp. The strongest peak of energy loss can lie far higher. Over 8 eV ε₁ often grazes zero, so the plasmon can be many eV wide, and another zero could have counted. Its energy hasn't been tested against measurement."], "values": {"unscreened_plasma_energy_of_free_electrons_eV": 2.33, "least_unscreened_plasma_energy_over_polarisations_eV": 1.85, "polarisation_of_plasmon_and_onset": "in the direction in which the crystal conducts best", "lowest_plasmon_eV": 14.22, "interband_onset_eV": null, "reflectance_percent": {"450 nm": 46, "550 nm": 51, "633 nm": 53, "650 nm": 53}, "permittivity_at_633_nm": {"ε1": 1.5, "ε2": 20}, "interband_ε2": {"0.5 eV": 59, "0.75 eV": 46, "1 eV": 35, "1.25 eV": 29, "1.5 eV": 26, "2 eV": 20, "3 eV": 14, "5 eV": 9.0}, "colour_CIELAB": {"L*": 76, "a*": 1, "b*": 4, "C*": 4}, "sunlight_absorbed_by_an_opaque_piece_percent": 45, "daylight_through_a_10_nm_film_percent": 26, "width_of_hyperbolic_range_eV": 0.0, "absorption_of_a_small_sphere_in_water_um2_per_um3": {"400 to 700 nm": 15, "700 to 1350 nm": 5.0}, "mean_interband_ε2_from_800_to_2500_nm": 37}, "structure": {"cell": {"a": 8.859, "b": 2.979, "c": 9.368, "beta": 115.7}, "sites": [["Ti", "2e", 0.049, 0.25, 0.4064], ["Ti", "2e", 0.246, 0.25, 0.7584], ["Ti", "2e", 0.408, 0.25, 0.5716], ["Ti", "2e", 0.4338, 0.25, 0.1081], ["Ti", "2e", 0.764, 0.25, 0.7353], ["Ti", "2e", 0.8938, 0.25, 0.0689], ["C", "2e", 0.797, 0.25, 0.4272], ["N", "2e", 0.0175, 0.25, 0.7701], ["N", "2e", 0.415, 0.25, 0.3409], ["N", "2e", 0.6555, 0.25, 0.0684]], "relaxed_in": "r²SCAN", "starting_structure": "a calculated one from the Alexandria database"}, "ground_state": {"method": "r²SCAN", "program": "dft", "energy_above_hull_meV_per_atom": 108, "magnetic_order": "none"}, "notes_on_the_results": {"notes": ["The free electrons' plasma energy is 2.33 eV (2.6 along b, 2.5 at 44° from a and 1.8 at 18° from c). The plasmon is given for light polarised in the direction in which the crystal conducts best. That polarisation's ε₁ first rises through zero at 0.45 eV, but with an ε₂ of 58 that is too damped to count as a plasmon. The lowest zero that is sharp, or has little loss, is the plasmon at 14.22 eV.", "For light polarised in the direction in which the crystal conducts best, the ε₂ of the transitions between bands is already over 1 at 0.3 eV, the lowest energy that is looked at, so no onset is given. A clear window, in which it stays under 1 just above the plasmon, is looked for only where the plasmon lies under 5 eV.", "At 633 nm, by axis, ε is −0.41 + 23i perpendicular to the ab plane, 2.1 + 18i along a and 2.8 + 20i along b. Depending on the polarisation, the reflectance runs from 50 to 56%, a contrast of 6 points.", "The absorption of a small sphere of it in water has no strong, clear peak between 0.5 and 5 eV, but rises to 47 μm² per μm³ by 5 eV. The sphere's plasmon needs ε₁ near −3.5 and a small ε₂.", "From 5.06 eV to 6.24 eV, ε₁ is negative for one polarisation and positive for another, and that is the widest of several such stretches. But to count as hyperbolic it has to be larger in size than ε₂ in both, and no such range is 0.05 eV wide. Within that stretch it comes nearest at 5.48 eV, where ε is −0.88 + 8.0i at 5° from c and 1.1 + 8.8i nearly perpendicular to the bc plane."]}, "run_times": {"this_property": ["r²SCAN single point with independent-particle optics (20 atoms, 270 k-points, 135-point k-mesh for the optics, 225 bands, k·p interpolation between the k-points): 84 s on 16 vCPUs (AMD EPYC)."]}}